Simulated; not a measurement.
{"material": "amorphous Bi₆₁Nb₃₉ oxide", "family": "optical oxide films and glasses", "design": {"base": "Bi", "second": "Nb", "second_percent": 39, "third": null, "third_percent": 0, "fourth": null, "fourth_percent": 0}, "nominal_atomic_percent": {"Bi": 21.11, "Nb": 13.49, "O": 65.4}, "method": "One cell of this glass, which learned potentials quenched from the melt and DFT then relaxed. One cell's values scatter about the glass's. Springs kept the hot anions from pairing. So fast a quench leaves more disorder than a real glass has, and the composition may really crystallise or unmix. VASP then calculated the cells in r²SCAN+rVV10 at one k-point, without spin. A cell counts as relaxed if no force is over 0.15 eV/Å. A learned potential proposes how the ions follow a strain or a field, and directions in which it slides are pinned. That can leave one cell's modulus a fifth too high. The moduli are Voigt's averages, an upper bound. Neighbours are counted within 1.32 times the cation's usual distance to its three nearest anions, and their means are over the cations. The mean bond length averages each kind of bond's median. The formation energy is from the elements' crystals and molecules, whose runs had their own cutoff and k-meshes, with no correction. The electrons' responses are plain r²SCAN's. ε∞ and the Born charges are from our DFT code, by perturbation theory on a 3×3×3 mesh, and the ions' part of κ from its r²SCAN+rVV10 forces at one k-point. For the charges and the ions' part, our DFT code first relaxed each cell's atoms and volume again, in r²SCAN+rVV10. ε∞, the other values and any relaxed structure shown are of the cells as VASP had relaxed them. The spectrum is VASP's, of independent electrons on a 2×2×2 mesh, with the empty bands raised by HSE06's shift. Tauc's line is fitted where α is 30,000 to 200,000 per cm, and no gap is given where it ends well below the cells' lowest transitions. The index is at 633 nm, from our DFT code's ε∞, with that spectrum's dispersion.", "check_against_measurements": {"summary": "Against measurements on dense films and bulk glasses of oxides and oxynitrides, this method's mean error, and its root-mean-square error in a change, were: density 1% low and 5% (45 cases); Young's modulus 18% low and 21% (29 cases); index 1% high and 3% (34 cases); dielectric constant κ 3% low and 37% (76 cases); Tauc gap 13% low and 23% (31 cases, and 1 with no value). Over amorphous materials of all sorts, they were 1% high and 2% for 50 bond lengths, and 1% high and 13% for 53 coordination numbers. No formation energy or thermal conductivity was compared. Those cases had ε∞, the Born charges and the forces from VASP, so the index and κ with our DFT code's haven't been compared with measurements.", "properties": {"density": {"bar": "met", "least_change_taken_as_resolved": "12%"}, "Young's modulus": {"bar": "missed, with an error in a change of 21% (23% among films), against a bar of 11% and 64% for predicting no change", "least_change_taken_as_resolved": "26%"}, "refractive index": {"bar": "missed, with an error in a change of 4.1% among films, against a bar of 3.5% and 19% for predicting no change", "least_change_taken_as_resolved": "7%"}, "dielectric constant κ": {"bar": "missed, with an error in a change of 37% (45% among films), against a bar of 15% and 90% for predicting no change", "least_change_taken_as_resolved": "57%"}, "Tauc gap": {"bar": "missed, with an error in a change of 23%, against a bar of 9% and 39% for predicting no change", "least_change_taken_as_resolved": "26%"}, "mean bond length": {"bar": "missed, with an error in a change of 2.7% among films, against a bar of 2% and 22% for predicting no change", "least_change_taken_as_resolved": "4%"}, "mean coordination number": {"bar": "missed, with an error in a change of 13% (15% among films), against a bar of 10% and 69% for predicting no change", "least_change_taken_as_resolved": "17%"}}}, "atoms_in_the_cell": {"Bi": 20, "Nb": 14, "O": 65}, "density_g_per_cm3": 6.509, "mean_coordination": 5.471, "mean_bond_length_angstrom": 2.166, "formation_energy_ev_per_atom": -2.079, "static_dielectric_constant": 27.252, "refractive_index": 2.238, "tauc_gap_ev": 3.699, "electronic_dielectric_constant": 4.703, "hse06_gap_between_levels_at_gamma_ev": 3.653, "failures": ["It gave no elastic constants. They came out unstable, which this method's noise can cause."], "structure_from_the_learned_potential": {"cubic_cell_side_angstrom": 12.091, "positions_angstrom": {"Bi": [[1.879, 12.033, 7.494], [1.996, 4.03, 8.112], [3.326, 11.492, 1.024], [2.49, 7.857, 10.156], [5.896, 6.624, 3.183], [8.31, 4.783, 10.839], [3.218, 5.432, 5.187], [6.878, 11.108, 0.351], [4.66, 9.593, 7.024], [10.857, 10.172, 7.229], [9.879, 5.161, 6.858], [7.402, 11.817, 7.245], [5.315, 2.86, 12.046], [0.046, 10.522, 10.602], [11.763, 4.61, 4.032], [8.616, 9.486, 4.321], [10.498, 2.448, 8.937], [1.147, 1.925, 2.652], [1.55, 10.417, 4.438], [6.566, 3.014, 5.496]], "Nb": [[6.202, 7.937, 11.965], [8.122, 4.174, 2.157], [3.705, 1.139, 5.078], [6.577, 6.029, 6.884], [8.133, 0.959, 2.716], [1.464, 2.013, 10.916], [4.861, 5.687, 9.409], [4.353, 10.818, 10.111], [4.577, 2.029, 8.593], [5.571, 10.686, 3.872], [10.903, 11.507, 2.042], [10.747, 3.096, 0.683], [0.669, 7.421, 6.925], [10.306, 1.482, 5.436]], "O": [[11.422, 1.381, 1.245], [10.499, 10.136, 3.216], [5.813, 1.421, 7.32], [11.739, 2.488, 4.3], [0.443, 2.828, 9.084], [9.216, 2.476, 1.779], [0.901, 8.085, 8.688], [2.865, 10.303, 11.351], [1.712, 4.4, 4.048], [1.029, 9.951, 6.468], [4.781, 7.346, 10.377], [8.979, 10.492, 6.149], [6.714, 5.604, 8.881], [4.177, 2.906, 5.105], [11.702, 4.113, 2.012], [3.354, 9.46, 9.011], [7.362, 9.03, 0.875], [5.407, 0.522, 4.557], [1.766, 0.287, 5.324], [10.075, 2.832, 11.001], [4.885, 6.657, 7.487], [3.72, 11.464, 6.659], [7.624, 7.385, 6.435], [7.836, 4.415, 6.753], [10.001, 4.497, 8.813], [4.968, 4.647, 10.919], [3.646, 0.315, 9.319], [3.125, 1.075, 3.295], [9.116, 11.952, 1.416], [6.33, 4.72, 2.153], [3.775, 10.316, 4.226], [6.318, 9.001, 3.982], [8.859, 5.214, 3.379], [7.627, 11.331, 3.598], [4.829, 12.047, 11.716], [7.401, 6.622, 11.514], [5.396, 10.822, 1.955], [7.684, 2.69, 3.605], [10.482, 3.16, 6.438], [6.709, 1.05, 1.597], [0.361, 5.579, 7.145], [2.932, 1.846, 7.187], [5.654, 10.629, 8.622], [10.51, 10.714, 9.349], [5.849, 5.231, 5.255], [6.275, 10.638, 5.944], [11.091, 7.937, 6.339], [2.023, 7.325, 5.654], [5.138, 7.331, 1.204], [2.819, 5.89, 9.194], [8.456, 1.319, 5.975], [0.482, 0.483, 10.373], [11.42, 10.624, 0.485], [11.163, 0.321, 6.554], [9.984, 0.649, 3.745], [5.675, 2.064, 10.086], [0.498, 3.263, 11.815], [3.881, 6.428, 3.547], [7.278, 3.437, 0.023], [4.517, 3.908, 8.211], [2.859, 2.82, 9.909], [9.416, 4.738, 0.683], [2.363, 1.267, 0.325], [5.695, 9.706, 11.108], [0.578, 11.91, 2.854]]}}, "structure_relaxed_by_dft": {"cubic_cell_side_angstrom": 11.848, "positions_angstrom": {"Bi": [[1.666, 0.673, 6.785], [1.46, 4.058, 8.485], [3.35, 11.076, 1.301], [2.382, 7.773, 10.001], [5.663, 6.286, 3.084], [8.103, 4.614, 10.631], [3.248, 4.708, 5.145], [6.879, 10.992, 0.163], [4.082, 9.491, 6.707], [10.778, 10.081, 7.118], [9.778, 5.197, 6.926], [7.059, 11.463, 7.285], [5.072, 2.741, 0.319], [11.561, 9.931, 10.425], [11.56, 4.484, 3.857], [8.682, 8.885, 4.449], [10.113, 2.182, 8.753], [1.257, 1.762, 2.722], [0.883, 9.541, 4.019], [6.612, 3.063, 5.767]], "Nb": [[6.034, 7.844, 11.728], [7.815, 3.917, 2.085], [4.01, 0.951, 4.504], [6.59, 6.411, 6.799], [7.696, 0.836, 2.966], [1.477, 1.516, 10.593], [4.737, 5.523, 9.443], [4.085, 10.681, 9.964], [4.371, 2.093, 8.54], [5.743, 10.227, 3.79], [10.558, 11.252, 2.054], [10.46, 2.843, 0.649], [0.914, 7.194, 6.585], [9.954, 1.504, 5.321]], "O": [[11.128, 1.101, 1.338], [10.588, 9.794, 3.455], [5.795, 1.527, 7.375], [11.322, 2.405, 4.164], [0.363, 2.133, 8.694], [8.993, 2.297, 1.832], [0.627, 7.829, 8.319], [2.739, 9.876, 11.107], [1.719, 3.963, 3.812], [1.035, 10.443, 5.873], [4.498, 7.264, 10.397], [8.883, 10.094, 6.174], [6.439, 6.04, 8.757], [4.449, 2.805, 4.815], [11.555, 3.892, 1.825], [3.123, 9.277, 8.727], [7.42, 8.934, 0.547], [5.925, 0.605, 4.096], [2.026, 1.277, 4.729], [9.585, 2.491, 10.791], [5.315, 7.73, 7.017], [3.733, 0.233, 6.29], [8.105, 7.255, 6.208], [7.764, 4.613, 7.06], [10.28, 4.333, 8.784], [4.796, 4.6, 10.988], [3.178, 0.494, 9.211], [3.522, 1.046, 2.618], [8.702, 11.508, 1.591], [5.932, 4.189, 2.175], [3.902, 10.647, 4.045], [6.149, 8.451, 4.032], [8.375, 5.284, 3.073], [7.647, 10.72, 3.677], [4.612, 11.809, 11.541], [7.085, 6.333, 11.494], [5.548, 10.503, 1.858], [7.702, 2.67, 3.78], [10.067, 3.216, 6.229], [6.572, 1.173, 1.568], [0.725, 5.312, 6.434], [2.666, 2.7, 7.31], [5.193, 10.682, 8.362], [9.999, 10.494, 9.142], [5.763, 5.36, 5.446], [6.041, 10.39, 5.837], [11.471, 7.984, 5.471], [2.513, 7.643, 5.887], [4.995, 7.519, 1.338], [2.959, 5.965, 8.76], [8.157, 1.235, 5.964], [0.485, 11.81, 10.069], [10.864, 10.216, 0.555], [10.863, 0.429, 6.527], [9.657, 0.503, 3.736], [5.365, 2.025, 10.06], [0.283, 2.719, 11.357], [3.677, 5.892, 3.495], [7.079, 3.333, 0.085], [4.748, 3.966, 8.221], [2.708, 2.898, 9.955], [9.263, 4.524, 0.603], [2.161, 0.875, 0.327], [5.563, 9.576, 10.735], [0.639, 11.413, 2.856]]}}, "run_times": ["r²SCAN response to a field in our DFT code, 8 runs (98 to 99 atoms): 35 to 45 s each on one H100.", "r²SCAN+rVV10 relaxation in our DFT code, 4 runs (98 to 99 atoms): 66 to 224 s each on 8 vCPUs (AMD EPYC, Intel Xeon).", "r²SCAN+rVV10 force constants in our DFT code, along moves proposed by the learned potential PET-MAD-S 1.6, 4 runs (98 to 99 atoms): 160 to 397 s each on 8 vCPUs (AMD EPYC, Intel Xeon)."]}